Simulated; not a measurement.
{"formula": "SrLaON", "space_group": "R3m", "property": "phonon spectrum", "method": {"name": "harmonic phonons by finite displacements in r²SCAN", "program": "The DFT code for the forces and phonopy 4.13 for the interpolation, with our own scripts for the force constants and sums", "known_error": "In our tests of r²SCAN on insulators without moments, the highest optical frequency at Γ, without any longitudinal shift, was typically 1.3% from the measured one (91 crystals) and the entropy at 298 K 1.2% (62), with nine in ten within about 6 and 4%, but one soft polar mode was 30% too low."}, "notes": ["The force constants are from frozen waves at 8 distinct wavevectors, on a superlattice that is at least 14 Å across.", "The LO–TO splitting is from Born charges and ε∞ found by perturbation theory with r²SCAN.", "The optical frequencies at Γ are without the shift of the longitudinal modes.", "The sums over the modes are given whether or not the crystal survives to each temperature, and leave out anharmonicity and thermal expansion.", "An instability between the calculated wavevectors could be missed, as could a weak one to a uniform strain.", "The Debye temperature is that of a Debye spectrum with the same mean frequency, and can lie far from the usual one, which rests on the sound waves.", "The dispersion's lines are in the reciprocal axes of the conventional cell, and run from Γ up to the wave that doubles the primitive cell. A point with * is interpolated, which is least sure for the lowest branches, and can make a real mode imaginary. At ζ = 0 the longitudinal modes have their shift for that direction.", "Wavevectors q are in the reciprocal axes of the conventional cell.", "The remaining notes are on the crystal's structure and ground state.", "The gap in r²SCAN is typically 20 to 30% too narrow, by our tests."], "structure": {"cell": {"a": 3.722, "c": 18.144}, "sites": [["Sr", "3a", 0, 0, 0], ["La", "3a", 0, 0, 0.4969], ["O", "3a", 0, 0, 0.2518], ["N", "3a", 0, 0, 0.7624]], "relaxed_in": "r²SCAN", "starting_structure": "a calculated one from the Alexandria database"}, "values": {"has_imaginary_modes": false, "highest_frequency_cm-1": 509, "optical_frequencies_at_gamma_cm-1": [87, 87, 167, 167, 190, 226, 284, 284, 470], "highest_longitudinal_frequency_at_gamma_cm-1": 508, "frequencies_at_zone_boundary_cm-1": {"q = (0, 0, 3/2)": [55, 55, 75, 75, 123, 165, 198, 198, 266, 266, 429, 509], "q = (0, 1/2, 1)": [86, 89, 121, 124, 170, 196, 203, 228, 266, 278, 325, 488], "q = (1/2, 0, 1/2)": [101, 107, 114, 139, 172, 186, 212, 250, 269, 305, 328, 468]}, "dispersion_cm-1": {"(ζ, 0, 0)": {"ζ = 0": [0, 0, 0, 87, 89, 167, 190, 226, 261, 284, 470, 507], "ζ = 3/8*": [88, 91, 110, 156, 160, 177, 209, 251, 269, 279, 349, 486], "ζ = 3/4": [82, 85, 92, 127, 139, 176, 192, 213, 237, 276, 429, 471], "ζ = 9/8*": [48, 71, 89, 89, 112, 178, 197, 209, 260, 266, 443, 492], "ζ = 3/2": [86, 89, 121, 124, 170, 196, 203, 228, 266, 278, 325, 488]}, "(ζ, ζ, 0)": {"ζ = 0": [0, 0, 0, 87, 89, 167, 190, 226, 261, 284, 470, 507], "ζ = 1/6*": [69, 93, 112, 136, 145, 174, 214, 234, 258, 277, 395, 490], "ζ = 1/4": [88, 127, 136, 151, 154, 174, 233, 246, 254, 298, 344, 468], "ζ = 1/3*": [98, 123, 139, 151, 167, 176, 240, 250, 261, 303, 344, 452], "ζ = 1/2": [86, 89, 121, 124, 170, 196, 203, 228, 266, 278, 325, 488]}, "(0, 0, ζ)": {"ζ = 0": [0, 0, 0, 87, 87, 167, 167, 216, 284, 284, 424, 508], "ζ = 3/8*": [18, 18, 36, 86, 86, 171, 171, 211, 283, 283, 425, 508], "ζ = 3/4*": [35, 35, 72, 83, 83, 181, 181, 198, 277, 277, 427, 509], "ζ = 9/8*": [48, 48, 78, 78, 105, 179, 192, 192, 270, 270, 428, 509], "ζ = 3/2": [55, 55, 75, 75, 123, 165, 198, 198, 266, 266, 429, 509]}}, "density_of_states": {"bin_width_cm-1": 40, "percent_of_modes": [0, 5, 19, 13, 14, 13, 15, 4, 4, 2, 2, 6, 3]}, "mean_frequency_cm-1": 216, "mean_frequency_by_element_cm-1": {"Sr": 135, "La": 130, "O": 256, "N": 343}, "debye_temperature_of_the_mean_frequency_K": 414, "widest_gap_cm-1": 13, "branch_groups": [{"branches": 10, "range_cm-1": [0, 307], "kinetic_energy_percent": {"Sr": 30, "La": 29, "O": 26, "N": 15}}, {"branches": 2, "range_cm-1": [320, 509], "kinetic_energy_percent": {"N": 75, "O": 20}}], "zero_point_energy_meV_per_atom": 40.2, "vibrational_free_energy_meV_per_atom": {"50 K": 40, "100 K": 37, "200 K": 22, "298 K": -4, "600 K": -122, "1000 K": -338}, "vibrational_entropy_J_per_K_mol_atoms": {"50 K": 2.4, "100 K": 8.7, "200 K": 20.4, "298 K": 28.9, "600 K": 45.3, "1000 K": 57.8}, "isochoric_heat_capacity_J_per_K_mol_atoms": {"50 K": 5.4, "100 K": 13.1, "200 K": 20.0, "298 K": 22.4, "600 K": 24.3, "1000 K": 24.7}, "isochoric_specific_heat_at_298_K_J_per_g_K": 0.349, "mean_on_site_force_constant_N_per_m": {"Sr": 106, "La": 170, "O": 67, "N": 106}, "rms_displacement_along_one_axis_at_298_K_Å": {"Sr": 0.083, "La": 0.073, "O": 0.1, "N": 0.088}, "rms_displacement_along_one_axis_at_0_K_Å": {"Sr": 0.04, "La": 0.033, "O": 0.067, "N": 0.063}, "rms_displacement_by_axis_at_298_K_Å": {"Sr": {"c": 0.078, "perpendicular to c": 0.085}, "La": {"c": 0.076, "perpendicular to c": 0.072}, "O": {"c": 0.095, "perpendicular to c": 0.102}, "N": {"c": 0.089, "perpendicular to c": 0.088}}}, "ground_state": {"method": "r²SCAN", "program": "dft", "energy_above_hull_meV_per_atom": 29, "magnetic_order": "none"}, "notes_on_the_results": {"notes": ["The zone's boundary is listed only where a wave doubles the cell. The softest mode there has 86% of its kinetic energy on La and 11% on Sr, and moves the atoms mostly perpendicular to c. La moves furthest."]}, "run_times": {"this_property": ["r²SCAN single point, 29 runs: from 11 s (4 atoms, 512 k-points) to 32 s (8 atoms, 256 k-points) on 4 vCPUs (AMD EPYC), summing to 12 min.", "r²SCAN single point, 28 runs (16 atoms, 128 k-points): 8 to 25 s each on 16 vCPUs (AMD EPYC), summing to 7.5 min.", "r²SCAN DFPT permittivity and Born charges with their ground state (4 atoms, 196 k-points, further k-points of its own for the field's response): 20 s on 4 vCPUs (AMD EPYC).", "phonopy, phonon spectrum and thermal properties from given force constants (4 atoms): 2 s on 4 vCPUs (AMD EPYC).", "phonopy, phonon density of states from given force constants (4 atoms): 2 s on 4 vCPUs (AMD EPYC).", "phonopy, phonon dispersion from given force constants (4 atoms): 1 s on 4 vCPUs (AMD EPYC).", "Together these used 2.8 vCPU-hours."]}}